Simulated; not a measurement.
{"property": "XPS core-level shifts at a defect", "host": "bixbyite Y₂O₃", "formula": "Y2O3", "space_group": "Ia-3", "defect": "Zr on a site of Y next to Zr on a site of Y", "symbol": "Zr_Y–Zr_Y(0)", "charge": 0, "series": ["Core-level shifts of Zr in bixbyite Y₂O₃", "Core-level shifts of the host's atoms around a guest on a site of Y next to Zr on a site of Y in bixbyite Y₂O₃"], "method": "Every value is calculated by DFT, and not measured, in the plane-wave PAW program VASP 6.6.1. The cell has 160 sites, on a lattice from r²SCAN in our DFT code, with one mean-value k-point, a cutoff of 410 eV and the PAW files O, Y_sv and Zr_sv. The start is the lowest state of this charge in an earlier search of many sites, shapes and spins, in r²SCAN and HSE06. Its relaxation is in the meta-GGA r²SCAN, as a closed shell. That state's bonds, charges and core levels are used to choose at most three atoms, within 5.5 Å of the defect. On that structure, r²SCAN, the screened hybrid HSE06 and the GGA PBEsol give each one's binding energy as the difference of two total energies (ΔSCF), without and with a whole core hole. Its electron leaves the cell, the valence electrons relax, and the atoms and the other core electrons are held. The hole has no spin, and there is no spin–orbit coupling. Such an energy holds a constant of the PAW file, so only its shift is given, from a reference in the same supercell. Our own code aligns each cell with the perfect one by its far atoms' core levels, and takes out the potential of a charged defect's images, as Kumagai and Oba's point charges (Phys. Rev. B 89, 195205) in the crystal's calculated static permittivity. Bader charges are from critic2, with the smooth valence density summed in the whole density's basins, so they can differ from all-electron ones. The warm-ups start from neutral atoms' density, which in a charged cell draws a harmless warning from VASP's mixer (BRMIX).", "definitions": "A positive shift is to a higher binding energy. It's that between two peaks of one sample, with one Fermi level, in the limit of few defects. A defect that moves the Fermi level also moves all the peaks together, which isn't counted. A charged defect's own potential is counted, with no screening by free carriers or by a nearby defect of the other sign. The initial-state part is from the Kohn–Sham core level in the ground state, and the screening part is the rest, which is negative where the electrons screen the hole better than at the reference. The final state is the one that an SCF with a closed shell reached, and there are no satellites, widths or intensities. Few atoms lie beside a dilute defect, so a shift doesn't show that its peak could be seen. A small v is a vacancy.", "lab_check": "This method missed its lab check, whose mark was a mean miss of 25%. On 36 shifts of a host's atom with one or two known bonds changed, r²SCAN's mean miss was 0.63 eV, or 56% of the measured shifts' mean size (59% in HSE06 and 52% in PBEsol). Of the 34 that were measured at 0.3 eV or more, it gave 33 the right sign and 1 almost no shift, but it gave the smaller shift of Si–H in silicon the wrong sign. All are lines of O, C, Si, Ge or As, so no metal's line was checked, and none was measured at a lone defect in a bulk crystal. They are of the same bond at a surface, at an interface or in a film, where its strain, screening and charge differ. Our shift was too large in 13 of the 14 where our defect was charged (mostly O–H), and too small in 15 of the 22 where it was neutral. On 6 shifts between two forms of a guest, mostly in heavily doped or implanted samples, r²SCAN's mean miss was 2.55 eV (89%), with every sign right. Most of that miss is from two shifts in SiO₂ between forms of opposite charge, which it made about 2.5 times too large.", "known_error": "In our tests in r²SCAN, a cell about twice as large moved 35 shifts at 16 charged defects by a mean 0.02 eV (1.5% of their mean size) and at most 0.08, and 12 shifts at 6 neutral ones by a mean 0.04 eV (6%) and at most 0.15, at a deep defect in silicon. A cutoff of 600 eV with harder PAW files for the light elements moved 20 shifts by a mean 0.01 eV (0.7%). Like atoms' core levels in the perfect cells differ by up to 0.04 eV, and mostly by under 0.01, so a shift of under 0.1 eV means little. Searching 61 defects again, with three times the random moves, found a lower state at 7 of their 183 stable charges (4%).", "lines": [{"line": "Zr 3d", "atom": "Zr1", "which": "the defect's own Zr", "neighbours_in_r²SCAN": "6 O at 2.10 to 2.72 Å", "Bader_charge_in_r²SCAN_e": 2.02, "against": "the line of Zr_Y(+1) in the same crystal", "shift_eV": {"r²SCAN": -1.54, "HSE06": -1.74, "PBEsol": -1.3}, "agreement_between_methods": "The three methods agree on the sign. They span 0.44 eV, or 29% of their mean size.", "parts_in_r²SCAN_eV": {"initial_state": -0.82, "screening": -0.72}, "alignment_and_images_included_in_r²SCAN_eV": -0.19, "reference_sites_in_r²SCAN": [{"neighbours": "6 O at 2.11 to 2.21 Å", "Bader_charge_e": 2.61}]}, {"line": "Zr 3d", "atom": "Zr2", "which": "the defect's own Zr", "neighbours_in_r²SCAN": "6 O at 2.11 to 2.43 Å", "Bader_charge_in_r²SCAN_e": 2.25, "against": "the line of Zr_Y(+1) in the same crystal", "shift_eV": {"r²SCAN": -1.41, "HSE06": -1.58, "PBEsol": -1.21}, "agreement_between_methods": "The three methods agree on the sign. They span 0.37 eV, or 26% of their mean size.", "parts_in_r²SCAN_eV": {"initial_state": -0.69, "screening": -0.72}, "alignment_and_images_included_in_r²SCAN_eV": -0.19, "reference_sites_in_r²SCAN": [{"neighbours": "6 O at 2.11 to 2.21 Å", "Bader_charge_e": 2.61}]}, {"line": "O 1s", "atom": "O7", "which": "the O whose bonds the defect changes most, or one of several such, which is on or near a site of its own, 2.2 Å from the nearest part of the defect", "neighbours_in_r²SCAN": "2 Zr at 2.15 Å and 2 Y at 2.26 to 2.33 Å", "Bader_charge_in_r²SCAN_e": -1.42, "against": "the line of O in the perfect crystal", "shift_eV": {"r²SCAN": 0.37, "HSE06": 0.39, "PBEsol": 0.42}, "agreement_between_methods": "The three methods agree on the sign. They span 0.05 eV, or 13% of their mean size.", "parts_in_r²SCAN_eV": {"initial_state": 0.52, "screening": -0.15}, "alignment_and_images_included_in_r²SCAN_eV": 0.09, "reference_sites_in_r²SCAN": [{"neighbours": "4 Y at 2.25 to 2.33 Å", "Bader_charge_e": -1.47}]}], "structure_in_r²SCAN": {"shape": "One Zr lies 0.39 Å from a 6-fold site of Y, with 6 O at 2.10 to 2.72 Å. One Zr lies on a 6-fold site of Y, with 6 O at 2.11 to 2.43 Å. Those two atoms are 3.46 Å apart. The site of Y that holds Zr is of kind 2 of 2, which has 6 O at 2.25 to 2.33 Å in the perfect crystal. The site of Y that holds Zr is of kind 2 of 2, which has 6 O at 2.25 to 2.33 Å in the perfect crystal.", "largest_force_eV_per_Å": 0.03, "triplet_above_the_closed_shell_at_this_structure_and_k_point_eV": 0.87, "nearest_and_most_shifted_atoms": {"columns": "atom, x, y and z (Å from the defect's middle), Bader charge (e), and initial-state shift (eV; O 1s, Y 3d and Zr 3d) from its own site in the perfect crystal, or for one of the defect's own atoms from its reference", "rows": ["Zr1 1.312 1.114 -0.180 +2.02 -0.82", "Zr2 -1.312 -1.114 0.180 +2.25 -0.69", "O3 2.626 0.271 1.231 -1.44 +0.30", "O4 -2.298 0.032 1.653 -1.43 +0.26", "O5 0.695 2.556 1.234 -1.44 +0.20", "O6 0.132 -2.363 1.088 -1.44 +0.29", "O7 0.169 -0.395 -1.207 -1.42 +0.52", "O8 0.173 2.456 -1.486 -1.45 +0.35", "O9 -2.575 0.136 -1.143 -1.45 +0.31", "O10 -2.602 -2.667 1.258 -1.45 +0.11", "O11 2.907 0.127 -1.509 -1.45 +0.14", "O12 -2.126 -2.623 -1.537 -1.46 -0.11", "O13 3.003 3.018 -1.135 -1.45 -0.35", "Y14 -1.060 0.963 -2.652 +2.20 +0.12", "Y15 -3.726 1.350 0.387 +2.20 +0.07", "Y16 -0.684 3.985 0.025 +2.20 +0.09"]}, "references": {"Zr_Y(+1)": "One Zr lies on a 6-fold site of Y, with 6 O at 2.11 to 2.21 Å. The site of Y that holds Zr is of kind 2 of 2, which has 6 O at 2.25 to 2.33 Å in the perfect crystal."}, "primitive_cell_Å": ["5.3045 5.3045 5.3045", "5.3045 -5.3045 -5.3045", "-5.3045 5.3045 -5.3045"], "supercell_matrix": [[-1, 1, 0], [0, -1, 1], [1, 2, 1]], "nearest_image_Å": 15}, "run_times": ["r²SCAN relaxation in VASP, with core levels and a triplet's single point, 2 runs (160 atoms): 1,080 to 3,406 s each on 16 vCPUs (AMD EPYC).", "r²SCAN relaxation of the perfect cell in VASP, with core levels and Bader charges (160 atoms): 566 s on 16 vCPUs (AMD EPYC).", "r²SCAN single point in VASP, and its Bader charges in critic2, 3 runs (160 atoms): 396 to 779 s each on 16 vCPUs (AMD EPYC, Intel Xeon).", "r²SCAN single points without a core hole and with each, in VASP, from a semilocal warm-up, 3 runs (160 atoms): 897 to 2,049 s each on 16 vCPUs (AMD EPYC, Intel Xeon).", "HSE06 single point without a core hole, in VASP, from a semilocal warm-up, 3 runs (160 atoms): 3,100 to 3,844 s each on 16 vCPUs (AMD EPYC).", "HSE06 single point with a core hole, in VASP, from a semilocal warm-up, 5 runs (160 atoms): 2,591 to 4,084 s each on 16 vCPUs (AMD EPYC, Intel Xeon).", "PBEsol single points without a core hole and with each, in VASP, from a semilocal warm-up, 3 runs (160 atoms): 494 to 1,656 s each on 16 vCPUs (AMD EPYC, Intel Xeon).", "PBEsol single point without a core hole, in VASP, from a semilocal warm-up (160 atoms): 256 s on 16 vCPUs (AMD EPYC)."]}